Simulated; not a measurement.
{"title": "Diffusion of Pd through Hf, by vacancies", "series": ["Guests in Hf, on the host's site", "Pd in elemental metals, on the host's site"], "method": "Plane-wave PAW DFT in our DFT code, in a neutral periodic cell of the ideal crystal, of fixed size, at 0 K, with no zero-point energy or spin–orbit coupling. The learned potential PET-MAD-S 1.6 proposed starting structures, and gives none of the values. r²SCAN relaxed them with quicker settings: a 2×2×2 k-mesh, a smearing of 0.2 eV, coarser grids, larger cores for a host's late metals, and plane waves that fade out around 390 eV. r²SCAN's energies are single points at those structures, on a 5×5×5 mesh (interpolated from a coarser one) with that cutoff at 390 eV and a search for lower electronic and magnetic states, and are extrapolated from a smearing of 0.1 eV to none. PBEsol, RPBE and optB86b-vdW gave single points on the coarse mesh, with spin only where r²SCAN has moments and with those structures stretched to each one's own lattice, and take r²SCAN's correction for the mesh.", "search": "The potential found 7 forms and tried 31 paths between them. r²SCAN then made 8 relaxations, screened the saddles that could matter by single points, and made 4 climbing-image elastic bands, from bent starts. No saddle's vibrations were calculated. The search allows one vacancy, within 5.7 Å of the guest, and at most one host atom on a wrong site, so it leaves out clusters of vacancies. This is diffusion through the perfect lattice, while in a real film grain boundaries are often much faster.", "definitions": "The migration barrier is the highest saddle of the lowest path found on which the guest can travel without end, over the defect's lowest form. The pair has to travel as a whole, so the vacancy must also get round the guest, or leave it and come back. A binding energy is positive where the two attract. The activation energies are the highest saddle over the lone guest on its site, with and without the cost of making the vacancy, and hold at low temperature while few guests are paired. But where a vacancy costs less than the binding energy, most guests on these sites are paired in equilibrium, so the one with equilibrium vacancies counts from the pair, and equals the migration barrier. Clusters aren't allowed for. A guest that prefers another sort of site has to pay that difference too. A removed host atom joins the host. A relaxation volume is by how much the defect would swell the crystal at a fixed shape (which the bulk modulus also assumes), and directions are on the conventional cell's three axes.", "known_errors": "Against measurements, the main method's activation energies were 7% off on average (0.23 eV, and at worst 32% too low, for Pt in Pt) for self-diffusion in 9 metals, and 6% off on average (0.22 eV, and at worst 17% too high, for Al in Zr) for 14 solutes in Ni, W, Ti and Zr. Differences between guests in one host were off by 0.28 eV, which is 74% of their mean size, and 10 of the 11 over 0.3 eV had the right sign. That misses our mark for the differences. The barrier wasn't checked apart from the other terms. In tests, a final mesh 1.6 times as dense moved 9 barriers by 0.01 eV on average (0.4% of their size, and 0.03 eV at most), and 21 vacancies' formation energies by 0.03 eV on average (1.4% of their size, and 0.13 eV at most). Cells of twice the size moved 14 barriers by 0.09 eV on average (3.0% of their size, and 0.39 eV at most), and 12 vacancies' formation energies by 0.07 eV on average (2.3% of their size, and 0.29 eV at most). VASP in our DFT code's place moved 7 barriers by 0.01 eV on average (0.3% of their size, and 0.02 eV at most), and 4 vacancies' formation energies by 0.01 eV on average (0.3% of their size, and 0.02 eV at most). The search can miss a lower path or form. Of 53 routes that a test searched again, twice as hard and with other potentials, 4 ended with a saddle or a resting form over 0.1 eV lower, and 2 with one that much higher, by up to 23% of the barrier. Binding energies are less sure in proportion. The denser mesh moved 7 of them by 0.03 eV on average (9% of their size, and 0.06 eV at most), and the larger cells moved 10 by 0.04 eV (10%, and 0.14 eV at most).", "host": {"name": "Hf", "structure": "hexagonal close-packed", "space_group": "P6_3/mmc (194)", "r²SCAN lattice constants, Å": [3.199, 3.199, 5.047], "r²SCAN bulk modulus, GPa": 110, "supercell": "96 sites, at least 12.79 Å from their images"}, "values": {"migration barrier, eV": {"r²SCAN": 0.77, "PBEsol": 0.77, "RPBE": 0.63, "optB86b-vdW": 0.73}, "vacancy's formation energy, eV": {"r²SCAN": 2.52, "PBEsol": 2.35, "RPBE": 2.24, "optB86b-vdW": 2.32}, "activation energy with equilibrium vacancies, eV": {"r²SCAN": 3.2, "PBEsol": 3.06, "RPBE": 2.81, "optB86b-vdW": 2.99}, "binding energy of the lowest pair, eV": {"r²SCAN": 0.09, "PBEsol": 0.06, "RPBE": 0.06, "optB86b-vdW": 0.06}, "activation energy at a fixed concentration of vacancies, eV": {"r²SCAN": 0.68, "PBEsol": 0.71, "RPBE": 0.57, "optB86b-vdW": 0.67}, "r²SCAN binding energy of a pair 5.5 Å apart, partly with the quicker settings, eV": -0.05, "the path's highest hop that moves the guest": {"in which": "the guest moves 3.25 Å", "its top over the lowest pair, eV": {"r²SCAN": 0.77, "PBEsol": 0.77, "RPBE": 0.63, "optB86b-vdW": 0.73}}, "directions": "That barrier is for travel within the (0 0 1) plane or any equivalent. A vacancy that goes further than 5.7 Å from the guest wasn't tried, and might open more directions at that barrier.", "migration barrier in all three dimensions (an upper bound), eV": {"r²SCAN": 0.87, "PBEsol": 0.85, "RPBE": 0.73, "optB86b-vdW": 0.8}, "agreement": "r²SCAN, PBEsol, RPBE and optB86b-vdW put the migration barrier from 0.63 to 0.77 eV, a spread of 18% of r²SCAN's value."}, "rates": {"about": "Each is log₁₀ of a rate in s⁻¹, as ν exp(−E/kT) with that functional's energy. ν is 1.7 THz, the frequency in a sine-shaped well of the limiting hop's r²SCAN height, length and mass. That leaves out the entropy and the number of equivalent hops, which can add two or more decades, and an error of 0.1 eV is 0.75 decades at 400 °C.", "one pair's passages over the highest saddle": {"100 °C": {"r²SCAN": 1.9, "PBEsol": 1.8, "RPBE": 3.7, "optB86b-vdW": 2.4}, "400 °C": {"r²SCAN": 6.5, "PBEsol": 6.5, "RPBE": 7.5, "optB86b-vdW": 6.8}, "800 °C": {"r²SCAN": 8.6, "PBEsol": 8.6, "RPBE": 9.3, "optB86b-vdW": 8.8}}, "one guest atom's, with equilibrium vacancies": {"100 °C": {"r²SCAN": -30.9, "PBEsol": -29.1, "RPBE": -25.8, "optB86b-vdW": -28.2}, "400 °C": {"r²SCAN": -11.7, "PBEsol": -10.7, "RPBE": -8.8, "optB86b-vdW": -10.2}, "800 °C": {"r²SCAN": -2.8, "PBEsol": -2.2, "RPBE": -1.0, "optB86b-vdW": -1.8}}}, "the lowest form, in r²SCAN": {"form": "The guest is on a site of Hf, 0.04 Å from its centre. Empty site: Hf (3.1 Å from the guest).", "guest's nearest atoms' distances, Å": {"Hf": [2.97, 2.97, 3.08, 3.08, 3.1, 3.11, 3.11, 3.16, 3.16, 3.23, 3.23]}, "guest's moment, μB": 0.02, "relaxation volume, Å³": -18.1, "atoms around the guest (x y z from it, Å)": "Hf 0.13 1.74 2.40; Hf -1.44 -0.98 2.41; Hf -1.55 -0.92 -2.50; Hf 0.02 1.80 -2.50; Hf 1.61 -0.93 -2.48; Hf 1.51 -2.71 0.05; Hf 3.11 0.05 0.05; Hf -3.16 0.03 -0.01; Hf -1.61 2.72 -0.01; Hf -1.55 -2.83 -0.04; Hf 1.67 2.76 -0.04"}, "the highest saddle, in r²SCAN": {"on a hop in which": "the guest moves 3.25 Å", "guest's nearest atoms' distances, Å": {"Hf": [2.6, 2.81, 2.84, 2.99, 3.32, 3.32, 3.36, 3.36]}, "guest's moment, μB": 0.0, "relaxation volume, Å³": -13.8, "atoms around the guest (x y z from it, Å)": "Hf 0.00 2.60 -0.02; Hf 0.00 -1.24 2.53; Hf 0.00 -1.24 -2.55; Hf 0.00 -2.99 -0.02; Hf 1.60 1.55 2.47; Hf -1.60 1.55 2.46; Hf 1.60 1.55 -2.51; Hf -1.61 1.55 -2.51"}, "path": {"about": "Energies here are r²SCAN's with the quicker settings, over form A, which is the lowest with the final ones. These hops can be repeated without end, and each round advances the guest by 2.77 Å along [2 1 0] on average.", "forms": {"A": {"energy, eV": 0.0, "form": "The guest is on a site of Hf, 0.04 Å from its centre. Empty site: Hf (3.1 Å from the guest)."}, "B": {"energy, eV": 0.08, "form": "The guest is on a site of Hf, 0.06 Å from its centre. Empty site: Hf (3.2 Å from the guest)."}}, "hops": [{"from": "A", "to": "B", "in which": "an atom of Hf moves 2.94 Å", "top, eV": 0.53}, {"from": "B", "to": "B", "in which": "the guest moves 3.25 Å", "top, eV": 0.76}, {"from": "B", "to": "A", "in which": "an atom of Hf moves 2.94 Å", "top, eV": 0.53}, {"from": "A", "to": "A", "in which": "an atom of Hf moves 2.93 Å", "top, eV": 0.61}]}, "run_times": ["r²SCAN relaxation of the perfect supercell, in our DFT code (96 atoms): 105 s on 16 vCPUs (AMD EPYC).", "r²SCAN single points at the full cutoff, on the fine mesh with a search for lower electronic states, and on the coarse mesh, in our DFT code, 2 runs (95 to 96 atoms): 1,105 to 1,167 s each on 32 vCPUs (AMD EPYC).", "single points in PBEsol, RPBE, optB86b-vdW, in our DFT code, 2 runs (95 to 96 atoms): 333 to 343 s each on 8 vCPUs (AMD EPYC).", "relaxations of a reference crystal or molecule in each functional, in our DFT code, 4 runs (1 to 2 atoms): 7 to 14 s each on 8 vCPUs (AMD EPYC, Intel Xeon).", "a search for forms and paths with the learned potential PET-MAD-S 1.6, which only proposes structures (95 atoms): 183 s on 8 vCPUs (Intel Xeon).", "a stretch of the search for the lowest path, which is many r²SCAN relaxations and elastic bands, in our DFT code (95 atoms): 153 s on one H100.", "r²SCAN single points at the full cutoff, on the fine mesh with a search for lower electronic states, and on the coarse mesh, in our DFT code, 7 runs (95 to 96 atoms): 57 to 104 s each on one H100.", "single points in PBEsol, RPBE, optB86b-vdW, in our DFT code, 2 runs (95 to 96 atoms): 18 to 136 s each on one H100.", "a search for single sites' forms with the learned potential PET-MAD-S 1.6, which only proposes structures, 2 runs (95 to 96 atoms): 53 to 109 s each on 4 vCPUs (AMD EPYC).", "r²SCAN relaxations of one site, in our DFT code, 2 runs (95 to 96 atoms): 234 to 364 s each on 8 vCPUs (AMD EPYC, AMD EPYC 9755)."]}